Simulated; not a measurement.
{"material": "MoSn2", "space_group": "P6_222 (180)", "method": "Plane-wave PAW DFT in our DFT code, on a perfect, fully ordered crystal, which may really be disordered, or stable only at another pressure or temperature. The main method, r²SCAN, relaxed it at 0 K within its space group, and searched its primitive cell for a lower electronic or magnetic state. Its Fermi surface is in r²SCAN, PBEsol, LAK (the meta-GGA of Lebeda, Aschebrock and Kümmel), HSE06 and r²SCAN with spin–orbit coupling, all from that structure and any moments, with no further search. Spin–orbit coupling is left out unless it's named. The interpolated bands were cut into sheets at a row of energies, for a thermal mean at 295 K, and Chambers's formula was summed over the electrons' semiclassical orbits on them, without magnetic breakdown. Except in any section on phonons, the scattering isn't calculated. Every state is assumed to have either the same mean free path λ or the same relaxation time, whose size then cancels from the weak-field Hall coefficient. In r²SCAN with spin–orbit coupling the sheets are the program's coarser ones, since the run with the usual ones failed. The Hall tensors for assumed scattering in r²SCAN with spin–orbit coupling, at 295 K, and any bands' parts of them, come instead from further runs, in which our own code summed the weak-field limit of Chambers's formula over the sheets' triangles, with no orbits. Those sheets were cut at the usual accuracy, though in r²SCAN with spin–orbit coupling without the program's optional refinement.", "definitions": "The Hall tensor R is that of E = (R B) × J, and is negative for electrons. Its mean is a third of its trace. The Hall density is 1/|eR|, from that mean, and counts the carriers only for a single round pocket. ρλ is the resistivity times an equal path, and its mean is that of the mean conductivity. The Hall mobility is the size of the mean R over the mean resistivity, so in an anisotropic metal it mixes directions. It's left out where the anisotropy is extreme, or puts it above the mobility for every choice of axes. The ballistic conductance is per area of the named plane. x lies along a, y in the plane of a and b, and z at right angles to both.", "tests": "Our tests, as shares of a Hall tensor's largest component (or of 0.5e-10 m³/C, if that is more), for assumed scattering: in the main method, finer meshes and sheets moved about 4,000 metals' tensors at 0 K by a median 0.3%, about one in 100 by over 10%, and the worst by 56%. Our own sum over the triangles stands in for the orbits where the usual sheets failed, where ρλ differs over tenfold between directions, or where the tensors at 0 and 295 K lie very far apart. In PBEsol, VASP with BoltzTraP2 repeated 131 cells of up to 8 atoms within a median 2.5% for equal paths and 5% for equal times, though a tenth were over about 20% off, and the worst 73%. The finer settings moved the mean transverse magnetoresistance at 100 T nm by a median 0.3% of itself and up to 20%, where it's over 0.001%. HSE06's k-mesh is twice as coarse as the others', and neither it nor the phonons' meshes were tested.", "lab_check": "Our Hall coefficients missed their lab check, which was fixed beforehand for equal paths. In 15 nonmagnetic compounds at room temperature, two of them silicides and none an aluminide, the main method's differed from the measured ones by a median 59%, with one sign wrong, and 5 of 14 elements' signs were wrong too. For equal times the compounds' differed by 57%, with no sign wrong. With the phonons' own scattering they differed by 39%, with no sign wrong, in the 14 that gave a value. Most of the measurements are of films or were read off figures, and three doubtful ones were left out. Other studies of three of our worst misses, which we looked for only afterwards, differ from those used by up to tenfold and lie nearer to ours, so these figures may overstate our errors up to twofold.", "doubts": ["Some of these results are doubtful; see the notes after them."], "with_the_phonons'_scattering": "Its phonons weren't calculated, so its stability is unchecked too.", "Hall_coefficient_at_295_K_for_assumed_scattering_1e-10_m3_C": {"r²SCAN": {"equal_mean_free_paths": {"field along a": 12.7, "field along c": -9.96, "mean": 5.12}, "equal_relaxation_times": {"field along a": 15.5, "field along c": -8.31, "mean": 7.53}}, "PBEsol": {"equal_mean_free_paths": {"field along a": 10.7, "field along c": -8.74, "mean": 4.21}, "equal_relaxation_times": {"field along a": 13.6, "field along c": -6.6, "mean": 6.87}}, "LAK": {"equal_mean_free_paths": {"field along a": 13.2, "field along c": -9.3, "mean": 5.71}, "equal_relaxation_times": {"field along a": 14.9, "field along c": -9.45, "mean": 6.75}}, "HSE06": {"equal_mean_free_paths": {"field along a": 14.0, "field along c": -12.2, "mean": 5.26}, "equal_relaxation_times": {"field along a": 13.1, "field along c": -13.4, "mean": 4.26}}, "r²SCAN with spin–orbit coupling": {"equal_mean_free_paths": {"field along a": 12.4, "field along c": -10.4, "mean": 4.83}, "equal_relaxation_times": {"field along a": 13.5, "field along c": -8.87, "mean": 6.07}}}, "its_mean_for_equal_paths": {"sign": "All 5 methods with a value have it positive, though they share that assumption.", "range_across_methods_1e-10_m3_C": 1.5, "as_percent_of_their_mean_size": 30.0}, "from_that_mean": {"r²SCAN": {"sign": "as of holes", "Hall_density_1e22_per_cm3": 1.22, "Hall_density_per_atom": 0.254, "Hall_mobility_for_each_nm_of_path_cm2_V_s": 1.71}, "PBEsol": {"sign": "as of holes", "Hall_density_1e22_per_cm3": 1.48, "Hall_density_per_atom": 0.309, "Hall_mobility_for_each_nm_of_path_cm2_V_s": 1.41}, "LAK": {"sign": "as of holes", "Hall_density_1e22_per_cm3": 1.09, "Hall_density_per_atom": 0.228, "Hall_mobility_for_each_nm_of_path_cm2_V_s": 1.91}, "HSE06": {"sign": "as of holes", "Hall_density_1e22_per_cm3": 1.19, "Hall_density_per_atom": 0.247, "Hall_mobility_for_each_nm_of_path_cm2_V_s": 1.61}, "r²SCAN with spin–orbit coupling": {"sign": "as of holes", "Hall_density_1e22_per_cm3": 1.29, "Hall_density_per_atom": 0.269, "Hall_mobility_for_each_nm_of_path_cm2_V_s": 1.59}}, "by_band_in_r²SCAN_for_equal_paths": {"about": "The bands near the Fermi level, upwards in energy, but for those with next to no part. Two that a screw axis sticks together on a face of the zone count as one.", "bands": [{"percent_of_the_conductivity": 2.4, "part_of_the_mean_Hall_coefficient_1e-10_m3_C": 1.97}, {"percent_of_the_conductivity": 4.7, "part_of_the_mean_Hall_coefficient_1e-10_m3_C": 3.03}, {"percent_of_the_conductivity": 40.8, "part_of_the_mean_Hall_coefficient_1e-10_m3_C": 7.1}, {"percent_of_the_conductivity": 52.0, "part_of_the_mean_Hall_coefficient_1e-10_m3_C": -6.96}, {"percent_of_the_conductivity": 0.1, "part_of_the_mean_Hall_coefficient_1e-10_m3_C": -0.017}, {"percent_of_the_conductivity": 0.0, "part_of_the_mean_Hall_coefficient_1e-10_m3_C": -0.016}]}, "magnetoresistance": {"about": "The rise of the resistivity in a field, in % and to no finer than 0.001, for equal paths. It depends only on the field times the path. A mean is over fields and currents along x, y and z. These values have no lab check.", "transverse_mean": {"r²SCAN": {"100 T nm": 2.3, "1000 T nm": 74.0}, "PBEsol": {"100 T nm": 2.5, "1000 T nm": 75.0}, "LAK": {"100 T nm": 2.4, "1000 T nm": 75.0}, "HSE06": {"100 T nm": 1.8, "1000 T nm": 66.0}, "r²SCAN with spin–orbit coupling": {"100 T nm": 2.3, "1000 T nm": 73.0}}, "longitudinal_mean": {"r²SCAN": {"100 T nm": 0.83, "1000 T nm": 17.0}, "PBEsol": {"100 T nm": 0.79, "1000 T nm": 16.0}, "LAK": {"100 T nm": 0.98, "1000 T nm": 20.0}, "HSE06": {"100 T nm": 0.67, "1000 T nm": 18.0}, "r²SCAN with spin–orbit coupling": {"100 T nm": 0.81, "1000 T nm": 16.0}}, "in_r²SCAN_at_100_T_nm": {"field along x": {"current along x": 0.58, "current along y": 1.1, "current along z": 3.3}, "field along y": {"current along x": 1.1, "current along y": 0.59, "current along z": 3.3}, "field along z": {"current along x": 2.6, "current along y": 2.6, "current along z": 1.3}}}, "Fermi_surface": {"r²SCAN": {"rho_lambda_1e-16_ohm_m2": {"along a": 23.8, "along c": 62.1, "mean": 29.9}, "mean_speed_1e5_m_s": 3.67, "ballistic_conductance_1e15_S_m2": {"(0001)": 0.132, "(10-10)": 0.285, "(11-20)": 0.286, "(10-11)": 0.277}}, "PBEsol": {"rho_lambda_1e-16_ohm_m2": {"along a": 24.7, "along c": 50.5, "mean": 29.8}, "mean_speed_1e5_m_s": 3.15, "ballistic_conductance_1e15_S_m2": {"(0001)": 0.153, "(10-10)": 0.279, "(11-20)": 0.278, "(10-11)": 0.274}}, "LAK": {"rho_lambda_1e-16_ohm_m2": {"along a": 22.9, "along c": 76.5, "mean": 29.8}, "mean_speed_1e5_m_s": 3.98, "ballistic_conductance_1e15_S_m2": {"(0001)": 0.115, "(10-10)": 0.293, "(11-20)": 0.295, "(10-11)": 0.283}}, "HSE06": {"rho_lambda_1e-16_ohm_m2": {"along a": 24.9, "along c": 89.8, "mean": 32.8}, "mean_speed_1e5_m_s": 4.68, "ballistic_conductance_1e15_S_m2": {"(0001)": 0.0955, "(10-10)": 0.267, "(11-20)": 0.271, "(10-11)": 0.258}}, "r²SCAN with spin–orbit coupling": {"rho_lambda_1e-16_ohm_m2": {"along a": 24.1, "along c": 62.3, "mean": 30.3}, "mean_speed_1e5_m_s": 3.59, "ballistic_conductance_1e15_S_m2": {"(0001)": 0.131, "(10-10)": 0.281, "(11-20)": 0.282, "(10-11)": 0.274}}}, "at_0_K": {"Hall_coefficient_1e-10_m3_C": {"r²SCAN": {"equal_mean_free_paths": {"field along a": 10.4, "field along c": -9.85, "mean": 3.68}, "equal_relaxation_times": {"field along a": 15.6, "field along c": -8.88, "mean": 7.45}}}, "largest_change_of_a_component_with_finer_meshes_and_sheets_in_r²SCAN": {"equal_mean_free_paths": {"1e-10_m3_C": 0.036, "percent_of_the_largest_component": 0.3}, "equal_relaxation_times": {"1e-10_m3_C": 0.025, "percent_of_the_largest_component": 0.2}}}, "copper_calculated_likewise": {"Hall_coefficient_at_295_K_1e-10_m3_C": {"with_the_phonons'_scattering": {"r²SCAN": -0.399, "PBEsol": -0.389, "RPBE": -0.477}, "equal_mean_free_paths": {"r²SCAN": -0.357, "PBEsol": -0.358, "LAK": -0.35, "HSE06": -0.375}, "equal_relaxation_times": {"r²SCAN": -0.452, "PBEsol": -0.453, "LAK": -0.444, "HSE06": -0.472}}, "transverse_magnetoresistance_at_100_T_nm_percent": {"r²SCAN": 0.027, "PBEsol": 0.027, "LAK": 0.027, "HSE06": 0.028}}, "structure_in_r²SCAN": {"conventional_cell": {"lengths_A": [5.5108, 5.5108, 14.2509], "angles_deg": [90.0, 90.0, 120.0]}, "primitive_vectors_A": [[5.5108, 0.0, 0.0], [-2.7554, 4.7725, 0.0], [0.0, 0.0, 14.2509]], "fractional_sites": [["Mo", 0.0, 0.0, 0.0], ["Mo", 0.0, 0.0, 0.6667], ["Mo", 0.0, 0.0, 0.3333], ["Mo", 0.5, 0.0, 0.0], ["Mo", 0.0, 0.5, 0.6667], ["Mo", 0.5, 0.5, 0.3333], ["Sn", 0.5, 0.0, 0.397], ["Sn", 0.0, 0.5, 0.0637], ["Sn", 0.5, 0.5, 0.7303], ["Sn", 0.0, 0.5, 0.2697], ["Sn", 0.5, 0.0, 0.603], ["Sn", 0.5, 0.5, 0.9363], ["Sn", 0.1673, 0.3347, 0.5], ["Sn", 0.6653, 0.8327, 0.1667], ["Sn", 0.1673, 0.8327, 0.8333], ["Sn", 0.8327, 0.6653, 0.5], ["Sn", 0.3347, 0.1673, 0.1667], ["Sn", 0.8327, 0.1673, 0.8333]]}, "notes_on_the_results": {"doubts": ["In HSE06 the program warned of a possible lower state, with a gap or unpaired spins, though true metals can get that warning too. None was searched for.", "In r²SCAN its ρλ differs 2.6-fold between directions, so a polycrystal's Hall coefficient can lie far from this mean."]}, "run_times": ["r²SCAN relaxation of the crystal, with a search for lower electronic states, in our DFT code (18 atoms): 163 s on 32 vCPUs (AMD EPYC).", "r²SCAN Fermi sheets at 295 K, with their orbits in a magnetic field, in our DFT code (18 atoms): 374 s on 16 vCPUs (Intel Xeon).", "r²SCAN Fermi sheets at 0 K, with their orbits in a magnetic field, in our DFT code, 2 runs (18 atoms): 55 to 88 s each on 16 vCPUs (AMD EPYC, Intel Xeon).", "PBEsol Fermi sheets at 295 K, with their orbits in a magnetic field, in our DFT code (18 atoms): 180 s on 16 vCPUs (Intel Xeon).", "LAK Fermi sheets at 295 K, with their orbits in a magnetic field, in our DFT code (18 atoms): 256 s on 16 vCPUs (AMD EPYC 9755).", "HSE06 Fermi sheets at 295 K, with their orbits in a magnetic field, in our DFT code (18 atoms): 278 s on 16 vCPUs (Intel Xeon).", "r²SCAN with spin–orbit coupling Fermi sheets at 295 K, with their orbits in a magnetic field, in our DFT code, in which at least one calculation stopped for want of memory: 401 s on 16 vCPUs (Intel Xeon).", "r²SCAN with spin–orbit coupling Fermi sheets at 295 K, with their orbits in a magnetic field, in our DFT code (18 atoms): 82 s on 16 vCPUs (AMD EPYC).", "r²SCAN with spin–orbit coupling Fermi sheets at 295 K, for the sum over their triangles, in our DFT code (18 atoms): 201 s on 16 vCPUs (Intel Xeon)."]}